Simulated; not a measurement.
{"formula": "Sr8InGa2", "space_group": "Imm2", "property": "plasma frequency and Fermi velocity", "method": {"name": "r²SCAN", "program": "The DFT code and BoltzTraP2 26.3.1", "known_error": "In our tests on 28 metals, its plasma frequencies missed the measured ones by 13% in the median and were mostly too high, most of all in the magnets Fe and FeSn, at 1.7 and 2.6 times the measured."}, "notes": ["BoltzTraP2 interpolated the bands from 221 irreducible k-points. The sums over the Fermi surface are at 300 K, without spin–orbit coupling. The plasma frequency is Drude's, unscreened. All electrons are taken to have one mean free path λ, which isn't calculated. Correlations that make electrons heavier are left out.", "These are the figures of the magnetic order that is given, and can change much with that order."], "caution": "The crystal's structure or ground state is in some doubt; see the notes after the results.", "structure": {"cell": {"a": 5.759, "b": 18.882, "c": 7.941}, "sites": [["Sr", "2a", 0, 0, 0], ["Sr", "2b", 0, 0.5, 0.1985], ["Sr", "4d", 0, 0.1561, 0.6319], ["Sr", "4d", 0, 0.2119, 0.0921], ["Sr", "4d", 0, 0.3983, 0.7741], ["In", "2a", 0, 0, 0.4168], ["Ga", "4d", 0, 0.342, 0.3838]], "relaxed_in": "r²SCAN", "starting_structure": "a calculated one from the Alexandria database"}, "values": {"plasma_frequency_eV": 1.27, "rms_fermi_velocity_1e5_m_per_s": 2.7, "resistivity_times_mean_free_path_1e-16_ohm_m2": 87.8, "lowest_plasma_frequency_eV": 1.03, "highest_plasma_frequency_eV": 1.53, "resistivity_times_mean_free_path_along_best_axis_1e-16_ohm_m2": 59.0, "resistivity_times_mean_free_path_along_worst_axis_1e-16_ohm_m2": 130, "spin_polarisation_of_current_percent": 98}, "ground_state": {"method": "r²SCAN", "program": "dft", "energy_above_hull_meV_per_atom": 20, "magnetic_order": "ferromagnetic", "kind_of_order_is_decided_in_this_method": false}, "notes_on_the_results": {"notes": ["The plasma frequency is 1.53 eV along c, 1.19 along a and 1.03 along b, with a root mean square of 1.27.", "The resistivity times λ is 59.0 × 10⁻¹⁶ Ω m² along c, 105 along a and 130 along b, with a harmonic mean of 87.8.", "The mean plasma frequency is 1.26 eV for the majority spin and 0.14 eV for the minority spin, which add in squares. In these sums the two spins have 0.33 and 0.00 states per eV and atom. With one relaxation time, the current's spin polarisation is 98%, in favour of the majority spin.", "The remaining notes are on the crystal's structure and ground state.", "DFT often gives a metal weak moments that the real one lacks, so this one's may not be real."]}, "run_times": {"this_property": ["r²SCAN single point with band energies, 5 runs (11 atoms, 240 k-points, spin-polarised): from 49 s (bands at 40 k-points) to 3.3 min (bands at 320 k-points) on 16 vCPUs, summing to 8.0 min.", "BoltzTraP2, band interpolation and Boltzmann transport, 3 runs (11 atoms, 14 bands): from 3 s (40 irreducible k-points) to 3 s (221 irreducible k-points) on 4 vCPUs (Intel Xeon), summing to 9 s.", "Together these used 2.1 vCPU-hours."]}}